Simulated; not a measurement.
{"formula": "CaTiO3", "space_group": "Imma", "property": "Seebeck coefficient against doping and temperature", "of": {"carriers": "holes"}, "method": {"name": "Boltzmann equation at a constant relaxation time, on HSE06's bands with spin–orbit coupling, as our own script fitted them to its levels and r²SCAN's", "program": "The DFT code and BoltzTraP2 26.3.1", "known_error": "In our only tests with gaps over 1 eV in r²SCAN, on three oxides and TiCoSb, whose gaps reach 2.2 eV, it fell short of all 14 measured coefficients, typically by a third."}, "notes": ["BoltzTraP2 interpolated the bands from 286 k-points that symmetry leaves distinct, and misses further points near the edges by about 1 meV.", "Each mass is that of one parabolic band with as many holes and the same conductivity or Seebeck coefficient.", "The values without an axis are for grains of all orientations side by side.", "While one sign of carrier conducts, the coefficient depends on how the relaxation time changes with energy, and not on its length. The second set of values has scattering in proportion to the density of states, which in doped crystals missed measurements by more, nearly always falling short, and sometimes had the wrong sign.", "Doping only moves the Fermi level in the static crystal's bands, which is crude at 10²¹ per cm³. Phonon drag and polarons are left out, and whether the crystal can be so doped or so heated isn't calculated.", "The remaining notes are on the crystal's structure and ground state.", "The gap in r²SCAN is typically 20 to 30% too narrow, by our tests."], "caution": "Some of these results are doubtful; see the notes after them.", "values": {"net_doping_per_cm3": [1e+18, 1e+19, 1e+20, 1e+21], "seebeck_coefficient_microvolt_per_K": {"300 K": [640, 442, 247, 84], "600 K": [734, 536, 339, 163], "900 K": [805, 607, 410, 226]}, "seebeck_coefficient_with_scattering_by_density_of_states_microvolt_per_K": {"300 K": [605, 407, 215, 51], "600 K": [677, 479, 282, 92], "900 K": [725, 527, 329, 137]}, "seebeck_coefficient_by_axis_microvolt_per_K": {"a": {"300 K": [639, 441, 246, 82], "600 K": [728, 529, 333, 154], "900 K": [793, 595, 398, 212]}, "b": {"300 K": [671, 474, 277, 124], "600 K": [849, 652, 457, 289], "900 K": [940, 742, 544, 350]}, "c": {"300 K": [639, 441, 246, 83], "600 K": [728, 530, 334, 154], "900 K": [791, 593, 395, 209]}}, "conductivity_over_relaxation_time_1e18_per_ohm_m_s": {"300 K": [0.017, 0.17, 1.7, 16], "600 K": [0.016, 0.16, 1.5, 15], "900 K": [0.013, 0.13, 1.3, 12]}, "conductivity_over_relaxation_time_by_axis_1e18_per_ohm_m_s": {"a": {"300 K": [0.025, 0.25, 2.5, 25], "600 K": [0.023, 0.23, 2.3, 21], "900 K": [0.018, 0.18, 1.8, 17]}, "b": {"300 K": [0.0014, 0.014, 0.15, 1.9], "600 K": [0.0023, 0.023, 0.23, 3.0], "900 K": [0.0035, 0.035, 0.36, 4.0]}, "c": {"300 K": [0.023, 0.23, 2.3, 23], "600 K": [0.021, 0.21, 2.1, 20], "900 K": [0.017, 0.17, 1.7, 15]}}, "fermi_level_below_the_valence_band_top_eV": {"300 K": [-0.13, -0.07, -0.01, 0.11], "600 K": [-0.32, -0.2, -0.07, 0.08], "900 K": [-0.53, -0.35, -0.17, 0.02]}, "conductivity_mass_in_electron_masses": {"300 K": [1.7, 1.7, 1.7, 1.7], "600 K": [1.8, 1.8, 1.8, 1.9], "900 K": [2.2, 2.2, 2.2, 2.3]}, "seebeck_mass_in_electron_masses": {"300 K": [3.1, 3.1, 3.1, 2.9], "600 K": [3.2, 3.2, 3.2, 3.5], "900 K": [3.7, 3.7, 3.8, 4.0]}, "highest_power_factor_over_relaxation_time_1e10_W_per_m_K2_s": {"300 K": 13, "600 K": 39, "900 K": 62}, "doping_at_that_power_factor_per_cm3": {"300 K": 4e+20, "600 K": 1e+21, "900 K": 1e+21}, "seebeck_coefficient_at_that_power_factor_microvolt_per_K": {"300 K": 143, "600 K": 163, "900 K": 226}, "gap_of_these_bands_eV": 3.75}, "structure": {"cell": {"a": 5.422, "b": 7.601, "c": 5.431}, "sites": [["Ca", "4e", 0, 0.25, 0.4881], ["Ti", "4a", 0, 0, 0], ["O", "4e", 0, 0.25, 0.9159], ["O", "8g", 0.25, 0.0456, 0.25]], "relaxed_in": "r²SCAN", "starting_structure": "a calculated one from the Materials Project"}, "ground_state": {"method": "r²SCAN", "program": "dft", "energy_above_hull_meV_per_atom": 12, "magnetic_order": "none"}, "notes_on_the_results": {"notes": ["The bands are r²SCAN's, corrected by a fit to HSE06's own levels at 51 k-points. Near the edges the fit misses a point that is left out of it by about 3 meV, on average.", "The bands have a gap of 3.75 eV, against a gap of 2.64 eV in r²SCAN with spin–orbit coupling.", "Within 0.3 eV of their top, the valence bands have maxima at the zone-boundary point k = (0, 1, 0) (one valley) and at the zone-boundary point k = (0.5, 0, 0.5) (2 valleys, 0.22 eV lower). Here k is in the reciprocal axes of the conventional cell. Valleys with a barrier of under 15 meV between them count as one.", "The highest power factor is sought among the dopings of 10¹⁷ to 10²¹ per cm³ that give the coefficient the carriers' own sign, and leave the Fermi level within 0.5 eV of the gap. At 600 and 900 K it is still rising at one of those limits.", "The remaining notes are on the crystal's structure and ground state.", "The crystal lies 12 meV per atom above another structure of this formula, a measured one (COD 1567488) in space group Pnma."]}, "run_times": {"this_property": ["r²SCAN+SOC single point with band energies, 4 runs (10 atoms, 72 k-points): from 6 s (bands at 64 k-points) to 11 s (bands at 72 k-points) on 16 vCPUs (AMD EPYC), summing to 33 s.", "r²SCAN+SOC single point with band energies, 2 runs (10 atoms, 72 k-points): 11 s (bands at 6 k-points) and 24 s (bands at 13 k-points) on 4 vCPUs (Intel Xeon).", "Gaussian-process model of a hybrid's correction to the bands, 3 runs: 1 to 2 s each on 4 vCPUs (Intel Xeon), summing to 5 s.", "HSE06+SOC single point with band energies, 2 runs (10 atoms, 48 k-points, light settings): 27 s (bands at 17 k-points) and 32 s (bands at 21 k-points) on 16 vCPUs (AMD EPYC).", "BoltzTraP2, band interpolation and Boltzmann transport (10 atoms, 11 bands, 286 irreducible k-points): 9 s on 4 vCPUs (Intel Xeon).", "BoltzTraP2, band interpolation and search for valleys (10 atoms, 11 bands, 286 irreducible k-points): 4 s on 4 vCPUs (Intel Xeon).", "Together these used 28 vCPU-minutes."]}}